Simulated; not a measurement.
{"formula": "Cu3AsSeS3", "space_group": "Cm", "property": "Seebeck coefficient against doping and temperature", "of": {"carriers": "holes"}, "method": {"name": "Boltzmann equation at a constant relaxation time, on HSE06's bands with spin–orbit coupling, as our own script fitted them to its levels and r²SCAN's", "program": "The DFT code and BoltzTraP2 26.3.1", "known_error": "In our tests on five undoped semimetals at 300 K, it had the wrong sign in two, and missed the measured coefficients by 8 to 79 μV/K, while it gave another, Fe₂VAl, a false gap of about 1 eV. In later tests with the DFT code on ScAs and WSi₂, whose bands overlap by over 1 eV, it had the right signs, and missed their small coefficients by up to 7 μV/K. Our only test on a doped crystal whose bands overlap by over 0.1 eV in r²SCAN was Cu₃SbSe₄, which is really a semiconductor, and there it missed measured coefficients by up to 370 μV/K."}, "notes": ["BoltzTraP2 interpolated the bands from 617 k-points that symmetry leaves distinct, and misses further points near the edges by about 6 meV.", "Each mass is that of one parabolic band with as many holes and the same conductivity or Seebeck coefficient. Those are of the holes alone, and count the undoped crystal's own among them.", "The values without an axis are for grains of all orientations side by side. In so low a symmetry the axes are the conductivity's principal ones, which are found anew at each doping and temperature.", "While one sign of carrier conducts, the coefficient depends on how the relaxation time changes with energy, and not on its length. The second set of values has scattering in proportion to the density of states, which in doped crystals missed measurements by more, nearly always falling short, and sometimes had the wrong sign.", "Doping only moves the Fermi level in the static crystal's bands, which is crude at 10²¹ per cm³. Phonon drag and polarons are left out, and whether the crystal can be so doped or so heated isn't calculated.", "The remaining notes are on the crystal's structure and ground state.", "r²SCAN puts Cu's and Ag's filled d levels too high, so such a compound's gap is typically 0.6 to 1.1 eV too narrow, and can close."], "caution": "Some of these results are doubtful; see the notes after them.", "values": {"net_doping_per_cm3": [1e+18, 1e+19, 1e+20, 1e+21], "seebeck_coefficient_microvolt_per_K": {"300 K": [485, 303, 160, 55], "600 K": [248, 426, 252, 104], "900 K": [57, 242, 306, 143]}, "seebeck_coefficient_with_scattering_by_density_of_states_microvolt_per_K": {"300 K": [326, 146, 69, 26], "600 K": [-105, 264, 144, 50], "900 K": [-159, -52, 185, 74]}, "seebeck_coefficient_by_axis_microvolt_per_K": {"best conducting": {"300 K": [460, 279, 146, 53], "600 K": [325, 412, 239, 101], "900 K": [98, 270, 298, 140]}, "second": {"300 K": [502, 317, 163, 51], "600 K": [319, 430, 251, 98], "900 K": [-77, 304, 304, 136]}, "third": {"300 K": [539, 353, 188, 62], "600 K": [53, 447, 281, 114], "900 K": [164, 136, 325, 156]}}, "conductivity_over_relaxation_time_1e18_per_ohm_m_s": {"300 K": [0.062, 0.58, 5.0, 45], "600 K": [0.11, 0.51, 4.8, 44], "900 K": [0.74, 0.86, 4.5, 41]}, "conductivity_over_relaxation_time_by_axis_1e18_per_ohm_m_s": {"best conducting": {"300 K": [0.098, 0.9, 6.9, 52], "600 K": [0.13, 0.67, 6.1, 50], "900 K": [0.82, 1.0, 5.5, 47]}, "second": {"300 K": [0.061, 0.59, 5.5, 49], "600 K": [0.11, 0.54, 5.2, 46], "900 K": [0.76, 0.84, 4.8, 42]}, "third": {"300 K": [0.026, 0.25, 2.7, 35], "600 K": [0.091, 0.31, 3.1, 34], "900 K": [0.65, 0.73, 3.2, 33]}}, "undoped_seebeck_coefficient_microvolt_per_K": {"300 K": -18, "600 K": 4, "900 K": 33}, "undoped_seebeck_coefficient_with_scattering_by_density_of_states_microvolt_per_K": {"300 K": -284, "600 K": -244, "900 K": -167}, "undoped_seebeck_coefficient_by_axis_microvolt_per_K": {"best conducting": {"300 K": 274, "600 K": 108, "900 K": 73}, "second": {"300 K": -321, "600 K": -183, "900 K": -100}, "third": {"300 K": -70, "600 K": 96, "900 K": 143}}, "undoped_conductivity_over_relaxation_time_1e18_per_ohm_m_s": {"300 K": 0.00069, "600 K": 0.1, "900 K": 0.74}, "undoped_conductivity_over_relaxation_time_by_axis_1e18_per_ohm_m_s": {"best conducting": {"300 K": 0.0008, "600 K": 0.11, "900 K": 0.81}, "second": {"300 K": 0.00067, "600 K": 0.11, "900 K": 0.78}, "third": {"300 K": 0.00062, "600 K": 0.092, "900 K": 0.64}}, "undoped_carriers_of_each_sign_per_cm3": {"300 K": 5000000000000000.0, "600 K": 8.9e+17, "900 K": 7.6e+18}, "fermi_level_below_the_valence_band_top_eV": {"300 K": [-0.07, 0.0, 0.08, 0.25], "600 K": [-0.2, -0.1, 0.03, 0.23], "900 K": [-0.24, -0.2, -0.04, 0.2]}, "conductivity_mass_in_electron_masses": {"300 K": [0.46, 0.48, 0.56, 0.62], "600 K": [0.56, 0.57, 0.59, 0.65], "900 K": [0.62, 0.62, 0.63, 0.69]}, "seebeck_mass_in_electron_masses": {"300 K": [0.93, 1.0, 1.4, 1.9], "600 K": [1.5, 1.5, 1.6, 1.9], "900 K": [1.7, 1.7, 1.7, 1.9]}, "highest_power_factor_over_relaxation_time_1e10_W_per_m_K2_s": {"300 K": 15, "600 K": 47, "900 K": 84}, "doping_at_that_power_factor_per_cm3": {"300 K": 4e+20, "600 K": 8e+20, "900 K": 1e+21}, "seebeck_coefficient_at_that_power_factor_microvolt_per_K": {"300 K": 89, "600 K": 116, "900 K": 143}, "with_a_coefficient_of_at_least_100_microvolt_per_K": {"highest_power_factor_over_relaxation_time_1e10_W_per_m_K2_s": {"300 K": 15}, "doping_at_that_power_factor_per_cm3": {"300 K": 3e+20}, "seebeck_coefficient_at_that_power_factor_microvolt_per_K": {"300 K": 100}}, "gap_of_these_bands_eV": 0.39}, "structure": {"cell": {"a": 7.575, "b": 7.509, "c": 6.509, "beta": 125.25}, "sites": [["Cu", "2a", 0, 0, 0], ["Cu", "4b", 0.0046, 0.2646, 0.5262], ["As", "2a", 0.4894, 0, 0.0105], ["Se", "2a", 0.8767, 0, 0.2711], ["S", "2a", 0.3696, 0, 0.26], ["S", "4b", 0.3698, 0.2468, 0.7586]], "relaxed_in": "r²SCAN", "starting_structure": "a calculated one from the Open Quantum Materials Database"}, "ground_state": {"method": "r²SCAN", "program": "dft", "energy_above_hull_meV_per_atom": 33, "magnetic_order": "none"}, "notes_on_the_results": {"notes": ["The bands are r²SCAN's, corrected by a fit to HSE06's own levels at 67 k-points. Near the edges the fit misses a point that is left out of it by about 21 meV, on average.", "The bands have a gap of 0.39 eV, against an overlap of 0.24 eV in r²SCAN with spin–orbit coupling.", "Within 0.3 eV of their top, the valence bands have maxima at Γ (one valley) and at Γ (one valley, 0.12 eV lower).", "If the real crystal has a gap, even HSE06 may leave it too narrow or closed, since the structure was relaxed without one, which can move the bonds that set it.", "The undoped crystal's own electrons and holes change the coefficient by 10 μV/K or more up to 10¹⁹ per cm³ at 600 K and up to 10¹⁹ at 900 K, and the second set's often at heavier doping and lower temperature too. Those values hang on the gap, and on giving electrons and holes the same relaxation time.", "The undoped values hang on the gap, and the coefficient above all on the assumption that electrons and holes have the same relaxation time. At 600 and 900 K the two sets disagree even in its sign, so the bands alone don't settle it. At 300 K they hold only for a perfect crystal, since a real one's defects can outnumber so few carriers.", "The highest power factor is sought among the dopings of 10¹⁷ to 10²¹ per cm³ that give the coefficient the carriers' own sign, and leave the Fermi level within 0.5 eV of the gap. At 900 K it is still rising at one of those limits. At 300 K its coefficient is under 100 μV/K in size, so the carriers' own conduction of heat would leave a poor thermoelectric."]}, "run_times": {"this_property": ["r²SCAN+SOC single point with band energies, 10 runs (8 atoms, 392 k-points): from 33 s (bands at 13 k-points) to 54 s (bands at 132 k-points) on 16 vCPUs (AMD EPYC), summing to 7.8 min.", "Gaussian-process model of a hybrid's correction to the bands, 5 runs: 4 to 6 s each on 4 vCPUs (Intel Xeon), summing to 24 s.", "HSE06+SOC single point with band energies, 4 runs (8 atoms, 32 k-points, light settings): from 92 s to 1.9 min (both of those: bands at 12 k-points) on 16 vCPUs (AMD EPYC), summing to 6.8 min.", "BoltzTraP2, band interpolation and Boltzmann transport (8 atoms, 10 bands, 617 irreducible k-points): 32 s on 4 vCPUs (Intel Xeon).", "BoltzTraP2, band interpolation and search for valleys (8 atoms, 10 bands, 617 irreducible k-points): 33 s on 4 vCPUs (Intel Xeon).", "Together these used 4.0 vCPU-hours."]}}